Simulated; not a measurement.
{"title": "H* + H* → H₂(g), at neighbouring atoms of two dimers in one row (Si–H and Si–H) on Si(001)-2×1, strained by −1.5% in its plane", "sort": "recombinative desorption", "process": "epitaxy on Si from the vapour, or its doping, pretreatment or contamination", "equation": "H* + H* → H₂(g)", "surface": "Si(001)-2×1, strained by −1.5% in its plane: rows of dimers, eight to a cell. It is clean but for the reacting site. The site is neighbouring atoms of two dimers in one row (Si and Si), which each bear H. In the equation, * marks a group on the surface.", "series": [{"series": "recombinative desorption, as the strain changes (reaction: H* + H* → H₂(g); crystal: Si; face: (001)-2×1; cover of the other sites: none; at neighbouring atoms of two dimers in one row (Si–H and Si–H))", "what_changes": "the strain", "here": "strained by −1.5% in its plane"}, {"series": "recombinative desorption, as the site changes (reaction: H* + H* → H₂(g); crystal: Si; face: (001)-2×1; cover of the other sites: none; strain: strained by −1.5% in its plane)", "what_changes": "the site", "here": "at neighbouring atoms of two dimers in one row (Si–H and Si–H)"}, {"series": "recombinative desorption, as the reaction changes (crystal: Si; face: (001)-2×1; cover of the other sites: none; site: neighbouring atoms of two dimers in one row; strain: strained by −1.5% in its plane)", "what_changes": "the reaction", "here": "H* + H* → H₂(g), at neighbouring atoms of two dimers in one row (Si–H and Si–H)"}, {"series": "recombinative desorption, as the crystal changes (reaction: H* + H* → H₂(g); face: (001)-2×1; cover of the other sites: none; site: neighbouring atoms of two dimers in one row; strain: strained by −1.5% in its plane)", "what_changes": "the crystal", "here": "Si, at neighbouring atoms of two dimers in one row (Si–H and Si–H)"}, {"series": "recombinative desorption, as the cover of the other sites changes (reaction: H* + H* → H₂(g); crystal: Si; face: (001)-2×1; strain: strained by −1.5% in its plane; at neighbouring atoms of two dimers in one row (Si–H and Si–H))", "what_changes": "the cover of the other sites", "here": "none"}], "method": {"slab": "The slab has 7 atomic layers, and was built, before its strain, at the bulk's r²SCAN+rVV10 lattice constants. Its lowest two layers are held, as is the underside's ending of H. The top's reconstruction and cover were chosen, and weren't tested against others. For this record DFT relaxed all but the 64 held atoms of the slab's 146 (Si₁₁₂H₃₄), in a periodic cell of 15.14 by 15.14 Å at 90° (2.29 nm²) that is 25 Å high.", "dft": "Plane-wave PAW DFT in our DFT code, with a cutoff of 510 eV (around which the plane waves fade out), the single k-point (0.25, 0.25), Gaussian smearing of 0.02 eV and a dipole correction. Each gas is one molecule in a box, at the same cutoff. Structures were converged on r²SCAN+rVV10's own forces, to 0.03 eV/Å unless a doubt says otherwise, by our optimiser, in which a learned potential only chooses the next point. Each energy is then a single point with a search for lower electronic states, magnetic ones included. The values in HSE06-D3(BJ), rev-vdW-DF2 and RPBE are such single points on r²SCAN+rVV10's structures, and not those methods' own minima or saddles. RPBE has no dispersion term, so can put a state that dispersion binds, as it does a large adsorbed molecule, far too high.", "search": "Paths were searched with the potential PET-MAD (PET-MAD-S 1.6, learned from r²SCAN without spin), with D3(BJ) added. From 1 choice of reacting atoms it relaxed 98 poses with the bonds half made, tried to climb from 4 of them to saddles, and drove the bonds from 10 other starts, and found 14 paths, repeats included. One of the lowest paths was then tried in DFT. Each saddle has a negative curvature in DFT, and was followed down on both sides. A lower path, or another reaction altogether, may exist.", "zero_point_terms": "They are harmonic, from the vibrations of 9 atoms at and around the reacting bonds, with all the others held. Each is for r²SCAN+rVV10's own states, and needn't suit a method whose value is between others."}, "known_errors": ["This sort of step missed our check against measurements. Against 6 measured barriers to the desorption of H₂ from Si, Ge and diamond, and of HCl and HBr from Ge, with zero-point terms added and the lowest of our mechanisms for each, r²SCAN+rVV10 was off by 0.33 eV on average (15% of their mean size), and too high in 4. On the same structures the error was 0.34 eV (15%) in HSE06-D3(BJ), 0.43 eV (19%) in rev-vdW-DF2, 0.49 eV (21%) in RPBE. Of 8 differences over 0.3 eV between those cases, r²SCAN+rVV10 had the right sign in 8, and was off by 0.63 eV (39%) on average. Most of the references rest on desorption peaks with an assumed prefactor, and are uncertain by about 15%. The largest misses, on diamond, are each for one mechanism. ", "In 94 random steps of this kind, a second search with two to four times the tries found a path more than 0.1 eV lower, or one with no barrier, in 6, where barriers averaged 1.0 eV. Six slower ones hadn't ended, and neither search can find a mechanism that wasn't among its routes.", "On our structures, mostly of non-metals, VASP's single points repeated 133 of r²SCAN+rVV10's barriers to 0.008 eV on average (1% of their mean size), and 159 reaction energies to 0.012 eV (1%). A finer k-mesh moved such values by under 0.01 eV on average (under 1%), and by 0.17 eV at most.", "Energies are electronic ones, extrapolated to no smearing, with no zero-point, thermal or entropy terms and no spin–orbit coupling. They hold for this slab and coverage, and the slab's size wasn't varied for this case."], "doubts": ["Some of these results are doubtful; see the notes after them."], "reacting_bonds": {"site_and_mechanism": "the two groups join and leave", "bonds_to_form": ["H145–H146"], "bonds_to_break": ["Si11–H145", "Si15–H146"]}, "outcome": "One saddle was found on the path.", "values": [{"quantity": "barrier", "definition": "The energy of the saddle less that of the surface before the step. The path itself starts 0.15 eV above the latter, and no barrier between those two was calculated.", "eV": {"r²SCAN+rVV10": 2.13, "HSE06-D3(BJ)": 2.05, "rev-vdW-DF2": 1.72, "RPBE": 1.76}, "agreement": "The slab's 3 methods with dispersion span 0.41 eV, or 19% of r²SCAN+rVV10's value.", "zero_point_term_to_add_eV": {"r²SCAN+rVV10": -0.11}}, {"quantity": "reverse barrier", "definition": "The energy of the saddle less that of the path's end.", "eV": {"r²SCAN+rVV10": 0.31, "HSE06-D3(BJ)": 0.36, "rev-vdW-DF2": 0.36, "RPBE": 0.44}, "agreement": "The slab's 3 methods with dispersion span 0.05 eV, or 16% of r²SCAN+rVV10's value.", "zero_point_term_to_add_eV": {"r²SCAN+rVV10": 0.01}}, {"quantity": "reaction energy", "definition": "The energy of the products apart less that of the surface before the step. It's negative where the step releases energy. The surface after is the lowest of 3 relaxed forms.", "eV": {"r²SCAN+rVV10": 1.89, "HSE06-D3(BJ)": 1.79, "rev-vdW-DF2": 1.43, "RPBE": 1.29}, "agreement": "The slab's 3 methods with dispersion agree on the sign, and span 0.46 eV, or 24% of r²SCAN+rVV10's value. RPBE, without dispersion, has the same sign as r²SCAN+rVV10.", "zero_point_term_to_add_eV": {"r²SCAN+rVV10": -0.16}}, {"quantity": "reaction energy before anything leaves", "definition": "The energy of the path's end less that of the surface before the step.", "eV": {"r²SCAN+rVV10": 1.82, "HSE06-D3(BJ)": 1.69, "rev-vdW-DF2": 1.36, "RPBE": 1.31}, "agreement": "The slab's 3 methods with dispersion agree on the sign, and span 0.46 eV, or 25% of r²SCAN+rVV10's value. RPBE, without dispersion, has the same sign as r²SCAN+rVV10.", "zero_point_term_to_add_eV": {"r²SCAN+rVV10": -0.12}}, {"quantity": "desorption energy of what leaves", "definition": "The energy of the products apart less that of the path's end. It includes the surface's relaxation afterwards, and no barrier to it was searched for.", "eV": {"r²SCAN+rVV10": 0.07, "HSE06-D3(BJ)": 0.11, "rev-vdW-DF2": 0.07, "RPBE": -0.02}, "agreement": "The slab's 3 methods with dispersion agree on the sign, and span 0.04 eV.", "zero_point_term_to_add_eV": {"r²SCAN+rVV10": -0.05}}], "rate_constants": {"about": "log₁₀ of rates in s⁻¹ over one saddle at one site, by harmonic transition-state theory. Each takes its method's energies, and r²SCAN+rVV10's quantum vibrations of the atoms that the zero-point terms cover, with those under 50 cm⁻¹ raised to that. The spread is that of the methods with dispersion. It isn't the whole error, since tunnelling, other paths, anharmonic motion and the other atoms' entropy are left out. None is given where a barrier is too low for the theory, or from a molecule that the method binds by under 3kT. They haven't been checked against measurements, and aren't rates of growth or etching.", "tables": [{"of": "From the surface before the step over the saddle.", "rates": [{"celsius": 400, "log10_per_second": {"r²SCAN+rVV10": -2.1, "HSE06-D3(BJ)": -1.4, "rev-vdW-DF2": 1.0, "RPBE": 0.8}, "spread_in_decades": 3.1}, {"celsius": 600, "log10_per_second": {"r²SCAN+rVV10": 1.5, "HSE06-D3(BJ)": 2.0, "rev-vdW-DF2": 3.9, "RPBE": 3.7}, "spread_in_decades": 2.4}, {"celsius": 800, "log10_per_second": {"r²SCAN+rVV10": 3.7, "HSE06-D3(BJ)": 4.1, "rev-vdW-DF2": 5.7, "RPBE": 5.5}, "spread_in_decades": 2.0}, {"celsius": 1000, "log10_per_second": {"r²SCAN+rVV10": 5.3, "HSE06-D3(BJ)": 5.6, "rev-vdW-DF2": 6.9, "RPBE": 6.8}, "spread_in_decades": 1.6}]}]}, "notes": ["HSE06-D3(BJ)'s values are less sure, since the program warned of the surface before the step, the saddle, the path's end and the surface after the step (dispersion reference change)."], "states": {"about": "All of these are r²SCAN+rVV10's, unless a key names another method. An atom's number is its place in the cell, and a bonded neighbour is any atom within about 1.3 times the sum of the covalent radii, which at a saddle can be a mere contact. Energies count from the surface before the step, with any arriving gas far away. An imaginary wavenumber is from DFT's curvature along a direction that the optimiser's model gave, so its size is a lower limit. Stiff vibrations are the harmonic ones above 1300 cm⁻¹, of the atoms around the reacting bonds alone. Bader's charges are left out where their basins were doubtful, and on a slab with covalent bonds between like atoms, where their signs can mislead. Löwdin's are on another scale, and are too positive by the electrons that their orbitals miss, as their mean shows. Atoms' moments are Hirshfeld's. A slab's gap and edges are those of the whole thin slab at its k-points, surface states and underside included, so they aren't the material's own. Those points omit Γ, so they can overstate even the slab's gap, and serve only to compare states. Where a molecule has no bound empty level, its LUMO is a state of its box. The dipole is the whole cell's, and is positive where its positive end is on top.", "in_order": [{"state": "the surface before the step", "is": "a minimum", "energy_eV": 0.0, "lengths_Å": {"H145–H146": 3.83, "Si11–H145": 1.49, "Si15–H146": 1.49}, "stiff_vibrations_per_cm": [2166, 2169], "bonded_neighbours_Å": {"Si11": "H145 1.49, Si27 2.34, Si23 2.34, Si12 2.39", "Si15": "H146 1.49, Si31 2.34, Si27 2.35, Si16 2.39", "H145": "Si11 1.49", "H146": "Si15 1.49"}, "loewdin_charges_e": {"Si11": 0.17, "Si15": 0.18, "H145": -0.04, "H146": -0.04, "mean of all atoms": 0.04}, "moments_muB": {"cell": 0.0, "Si16": -0.56, "Si12": 0.56}, "gap_eV": {"r²SCAN+rVV10": 0.72, "HSE06-D3(BJ)": 1.09}, "band_edges_from_the_vacuum_eV": {"r²SCAN+rVV10": {"highest_filled": -5.26, "lowest_empty": -4.54}, "HSE06-D3(BJ)": {"highest_filled": -5.41, "lowest_empty": -4.33}}, "dipole_e_Å": -0.19}, {"state": "the path's start", "is": "a minimum", "energy_eV": 0.15, "lengths_Å": {"H145–H146": 3.85, "Si11–H145": 1.49, "Si15–H146": 1.49}}, {"state": "the saddle", "is": "a saddle", "energy_eV": 2.13, "lengths_Å": {"H145–H146": 0.9, "Si11–H145": 1.91, "Si15–H146": 2.0}, "angles_deg": {"Si11–H145–H146": 129, "Si15–H146–H145": 137}, "imaginary_wavenumber_per_cm": 340, "stiff_vibrations_per_cm": [1962], "bonded_neighbours_Å": {"Si11": "Si27 2.33, Si23 2.37, Si12 2.42", "Si15": "Si27 2.34, Si16 2.36, Si31 2.39", "H145": "H146 0.90", "H146": "H145 0.90"}, "loewdin_charges_e": {"Si11": 0.18, "Si15": -0.05, "H145": -0.01, "H146": 0.05, "mean of all atoms": 0.04}, "gap_eV": {"r²SCAN+rVV10": 0.72, "HSE06-D3(BJ)": 1.1}, "dipole_e_Å": -0.24}, {"state": "the path's end", "is": "a minimum", "energy_eV": 1.82, "lengths_Å": {"H145–H146": 0.75, "Si11–H145": 2.97, "Si15–H146": 3.86}, "stiff_vibrations_per_cm": [4359], "bonded_neighbours_Å": {"Si11": "Si27 2.32, Si23 2.32, Si12 2.35", "Si15": "Si16 2.34, Si27 2.38, Si31 2.38", "H145": "H146 0.75", "H146": "H145 0.75"}, "loewdin_charges_e": {"Si11": 0.26, "Si15": -0.13, "H145": 0.04, "H146": 0.04, "mean of all atoms": 0.04}, "gap_eV": {"r²SCAN+rVV10": 0.75, "HSE06-D3(BJ)": 1.14}, "dipole_e_Å": -0.28}, {"state": "the surface after the step", "is": "a minimum", "bonded_neighbours_Å": {"Si11": "Si27 2.32, Si23 2.32, Si12 2.34", "Si15": "Si16 2.34, Si31 2.38, Si27 2.38"}, "loewdin_charges_e": {"Si11": 0.25, "Si15": -0.12, "mean of all atoms": 0.04}, "gap_eV": {"r²SCAN+rVV10": 0.74, "HSE06-D3(BJ)": 1.13}, "band_edges_from_the_vacuum_eV": {"r²SCAN+rVV10": {"highest_filled": -5.41, "lowest_empty": -4.67}, "HSE06-D3(BJ)": {"highest_filled": -5.58, "lowest_empty": -4.45}}, "dipole_e_Å": -0.3}, {"state": "the leaving gas", "is": "a molecule of H₂", "lengths_Å": {"H145–H146": 0.74}, "stiff_vibrations_per_cm": [4427], "bonded_neighbours_Å": {"H145": "H146 0.74", "H146": "H145 0.74"}, "loewdin_charges_e": {"H145": 0.04, "H146": 0.04, "mean of all atoms": 0.04}, "homo_lumo_gap_eV": {"r²SCAN+rVV10": 10.91, "HSE06-D3(BJ)": 11.49}}]}, "structures": {"about": "Positions in Å of the reacting groups and the atoms that hold them, with the vacuum along +z. The slab is periodic in its plane, so two bonded atoms may be printed a cell apart. The minima and saddles are r²SCAN+rVV10's.", "the path's start": "Si11 8.32 7.55 15.13; Si12 10.74 7.53 15.39; Si15 8.24 11.35 15.05; Si16 10.58 11.32 14.63; Si23 7.70 5.64 13.90; Si27 7.65 9.42 13.88; Si31 7.63 13.24 13.82; H145 7.66 7.57 16.47; H146 7.89 11.41 16.50", "the saddle": "Si11 8.46 7.67 14.91; Si12 10.82 7.59 15.43; Si15 8.19 11.21 15.20; Si16 10.47 11.31 14.60; Si23 7.67 5.65 13.98; Si27 7.69 9.50 13.69; Si31 7.62 13.15 13.93; H145 7.99 8.77 16.40; H146 7.97 9.67 16.46", "the path's end": "Si11 8.56 7.57 14.63; Si12 10.78 7.58 15.40; Si15 8.15 11.35 15.39; Si16 10.37 11.36 14.63; Si23 7.67 5.57 13.89; Si27 7.67 9.57 13.88; Si31 7.67 13.13 13.89; H145 7.06 7.34 17.19; H146 7.08 8.08 17.15"}, "notes_on_the_results": {"doubts": ["A further relaxation, which began with an unpaired electron on each lone dangling bond, lowered the surface before the step by 0.15 eV in r²SCAN+rVV10, and the values use that form. The way to it wasn't calculated, and any other state with two such bonds may be too high by about as much."]}, "run_times": ["relaxations with the learned potential PET-MAD and D3(BJ) (146 atoms): 63 s on 8 vCPUs (AMD EPYC).", "r²SCAN+rVV10 relaxation in our DFT code, with the learned potential PET-MAD choosing the steps, 8 runs (144 to 148 atoms): 52 to 147 s each on 16 vCPUs (AMD EPYC).", "r²SCAN+rVV10 single point in our DFT code, with a search for lower electronic states, 11 runs (144 to 146 atoms): 119 to 446 s each on 16 vCPUs (AMD EPYC, Intel Xeon).", "search for the step's paths with the learned potential PET-MAD and D3(BJ) (146 atoms): 698 s on 16 vCPUs (Intel Xeon).", "r²SCAN+rVV10 search for saddles and their ends in our DFT code, with the learned potential PET-MAD choosing the steps (146 atoms): 2,149 s on 16 vCPUs (Intel Xeon).", "r²SCAN+rVV10 relaxation of a molecule in our DFT code, with the learned potential PET-MAD choosing the steps (2 atoms): 17 s on 8 vCPUs (AMD EPYC).", "r²SCAN+rVV10 single point of a molecule in our DFT code, with a search for lower electronic states (2 atoms): 91 s on 8 vCPUs (Intel Xeon).", "rev-vdW-DF2 single point of a molecule in our DFT code, with a search for lower electronic states (2 atoms): 11 s on 8 vCPUs (AMD EPYC).", "RPBE single point of a molecule in our DFT code, with a search for lower electronic states (2 atoms): 8 s on 8 vCPUs (AMD EPYC).", "HSE06-D3(BJ) single point of a molecule in our DFT code, with a search for lower electronic states (2 atoms): 16 s on 8 vCPUs (AMD EPYC).", "rev-vdW-DF2 single point in our DFT code, with a search for lower electronic states (146 atoms): 148 s on 16 vCPUs (AMD EPYC).", "RPBE single point in our DFT code, with a search for lower electronic states (146 atoms): 152 s on 16 vCPUs (Intel Xeon).", "HSE06-D3(BJ) single point in our DFT code, with a search for lower electronic states (146 atoms): 527 s on 16 vCPUs (AMD EPYC).", "rev-vdW-DF2 single points on 3 structures in our DFT code, with a search for lower electronic states (146 atoms): 289 s on 16 vCPUs (AMD EPYC).", "RPBE single points on 3 structures in our DFT code, with a search for lower electronic states (146 atoms): 220 s on 16 vCPUs (AMD EPYC).", "HSE06-D3(BJ) single points on 3 structures in our DFT code, with a search for lower electronic states (146 atoms): 73 s on one H200.", "r²SCAN+rVV10 force constants by finite differences in our DFT code, 4 runs (144 to 146 atoms): 672 to 1,997 s each on 16 vCPUs (AMD EPYC).", "r²SCAN+rVV10 force constants by finite differences in our DFT code (2 atoms): 31 s on 8 vCPUs (AMD EPYC)."]}